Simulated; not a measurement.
{"formula": "Ag2In2Te3S", "space_group": "C2", "property": "point defect", "of": {"defect": "S vacancy"}, "method": {"name": "r²SCAN+rVV10 supercell at one k-point, searched from several starting structures in PBEsol, corrected for its size, and set against HSE06's band edges", "program": "VASP 6.6.1, with our DFT code for the band edges and the permittivity, and pydefect 0.10.1 for the correction", "known_error": "Seven anion vacancies' levels were 0.6 eV from measured ones on average; formation energies were 0.5 eV off for Schottky and Frenkel pairs, nearly all in halides, and a like calculation of neutral oxygen vacancies was 0.8 eV off."}, "notes": ["Charges from +2 to −2 were calculated, in a supercell of 48 atoms whose images lie 11.8 Å apart. There, at one mean-value k-point, away from Γ, VASP relaxed 14 defect structures with PBEsol, and then, with r²SCAN+rVV10, the best at each charge that the defect held. A relaxation stops, often at its first step in the second functional, once it is predicted to gain under 4 meV more in the first or 8 meV in the second, and that gain is counted. One that runs out of steps may have up to 50 meV left. The size correction (after Kumagai and Oba) uses a static permittivity of 11.6 to 12.4 by axis.", "The remaining notes are on the crystal's structure and ground state.", "r²SCAN+rVV10 puts Cu's and Ag's filled d levels too high, so such a compound's gap is typically 0.6 to 1.1 eV too narrow, and can close.", "With spin–orbit coupling a gap in r²SCAN+rVV10 is usually too narrow, so it needn't be nearer the real one than the gap without."], "caution": "Some of these results are doubtful; see the notes after them.", "values": {"host_band_gap_eV": 1.06, "stable_charges": [0, -1], "transition_levels": [{"charges": "0/-1", "above_valence_band_eV": 1.01, "below_conduction_band_eV": 0.05}], "formation_energy_with_fermi_level_at_valence_band_top_eV": {"+2": 1.19, "0": 1.09, "-1": 2.1, "-2": 3.34}, "formation_energy_with_fermi_level_in_mid_gap_eV": 1.09, "growth_for_these_energies": {"favours_the_defect": "most", "chemical_potentials_from_elements_at_0_K_eV": {"S": -0.77}, "in_equilibrium_with": ["the phases into which the crystal would decompose, in its place", "elemental Ag", "solid Ag₂Te from the Materials Project", "solid AgIn₅S₈ from the Materials Project", "solid AgInTe₂ from the Materials Project"]}, "opposite_growth": {"chemical_potentials_from_elements_at_0_K_eV": {"S": -0.53}, "in_equilibrium_with": ["the phases into which the crystal would decompose, in its place", "elemental Te", "solid Ag₂Te from the Materials Project", "solid AgIn₅S₈ from the Materials Project", "solid AgInTe₂ from the Materials Project"], "adds_to_formation_energy_eV": 0.24}, "unpaired_electrons": {"0": 0, "-1": 1}}, "structure": {"cell": {"a": 13.753, "b": 6.366, "c": 6.272, "beta": 116.12}, "sites": [["Ag", "4c", 0.1113, 0, 0.8247], ["In", "4c", 0.1216, 0.4691, 0.3816], ["Te", "2a", 0, 0.735, 0], ["Te", "4c", 0.248, 0.2225, 0.2353], ["S", "2b", 0, 0.2532, 0.5]], "relaxed_in": "r²SCAN+rVV10", "starting_structure": "a calculated one, made by putting other elements into a structure from the Materials Project or the Crystallography Open Database and relaxing it with the learned potential PET-OMat"}, "ground_state": {"method": "r²SCAN+rVV10", "program": "our DFT code", "energy_above_hull_meV_per_atom": 22, "magnetic_order": "none"}, "notes_on_the_results": {"notes": ["Aligned by the mean electrostatic potential, HSE06's valence-band top lies 0.29 eV below r²SCAN+rVV10's, and its conduction-band bottom 0.18 eV above r²SCAN+rVV10's, whose gap is 0.59 eV with the supercell's settings. These values leave out spin–orbit coupling, which narrows the ground state's gap by 0.11 eV. Unless it is said below, a deep level stays put while those edges move, so its depth changes by that edge's shift.", "No positive state was found to be stable in the gap (though the crossing (+2/0) lies only 0.05 eV inside the valence band).", "At a charge of 0, its 2 nearest Ag (at first 2.52 Å away) move about 0.75 Å inwards, and its 2 nearest In (at first 2.52 Å away) move about 0.55 Å inwards. At a charge of −1, with one unpaired electron and 50% of the atoms' spin on two In and two Te, its 2 nearest Ag (at first 2.52 Å away) move about 0.75 Å inwards, and its 2 nearest In (at first 2.52 Å away) move about 0.5 Å inwards.", "At a charge of +2 it or the atoms near it can rearrange, but the best such structure that was found misses being stable by 0.10 eV where it comes nearest: one In atom nearby moves 1.2 Å away from the site, and then has 3 Te at 2.67 to 2.76 Å and 1 Ag at 3.03 Å, while one other In atom moves 1.2 Å away from the site.", "These energies put the crystal 22 meV per atom above its competing phases of other formulas, which is within the functional's error, so it is taken as level with them, which narrows the chemical potentials' range or fixes them.", "At a charge of −2, where it isn't stable, the last carriers may be the band's own, which only so small a cell holds near the defect. The level (0/−1) lies inside r²SCAN's own conduction band, and would leave the gap if it moved with that edge to HSE06's. The level (0/−1) lies so near the conduction-band bottom that the charge −1 may not be stable. Only the nearest neighbours are listed, so longer bonds may be left out."]}, "run_times": {"this_property": ["Our DFT code, r²SCAN single point, 2 runs (8 atoms): 9 s (36 k-points) and 50 s (147 k-points) on 4 vCPUs.", "Our DFT code, r²SCAN single point with band energies, 3 runs (8 atoms): from 18 s (96 k-points, bands at 5 k-points) to 88 s (96 k-points, bands at 141 k-points) on 4 vCPUs, summing to 2.1 min.", "Our DFT code, HSE06 single point with band energies (8 atoms, 60 k-points, bands at 1 k-point): 2.1 min on 16 vCPUs (AMD EPYC).", "Our DFT code, HSE06 single point (8 atoms, 60 k-points): 2.0 min on 16 vCPUs (AMD EPYC).", "Our DFT code, r²SCAN DFPT Γ-point phonons, permittivity and Born charges with their ground state (8 atoms, 147 k-points, further k-points of its own for the field's response): 9.1 min on 4 vCPUs (Intel Xeon 6975P-C).", "pydefect, finite-size charge corrections, 13 runs: 2 to 3 s each on 4 vCPUs, summing to 30 s.", "Its runs, timed or not, include those on the perfect crystal, and any on an element, but not those behind its hull of competing phases."]}}